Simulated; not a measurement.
{"formula": "KNaSe", "space_group": "Pnma", "property": "electric field gradients and quadrupole couplings", "method": {"name": "r²SCAN+rVV10", "program": "dft", "known_error": "In our tests on 74 crystals, 83 quadrupole couplings of various elements lay typically 10% from the measured ones, and within 25% four times in five, though small ones can be far off."}, "notes": ["The gradients are for atoms at rest. Vzz is the tensor's principal value of largest size. A coupling is the size of eQVzz/h, for the isotope's tabulated quadrupole moment Q (Stone, IAEA, INDC(NDS)-0833, 2021).", "The remaining notes are on the crystal's structure and ground state.", "The gap in r²SCAN+rVV10 is typically 20 to 30% too narrow, by our tests."], "structure": {"cell": {"a": 8.005, "b": 4.789, "c": 8.571}, "sites": [["K", "4c", 0.0108, 0.25, 0.1867], ["Na", "4c", 0.1471, 0.25, 0.5758], ["Se", "4c", 0.2801, 0.25, 0.8958]], "relaxed_in": "r²SCAN+rVV10", "starting_structure": "a measured one from the Crystallography Open Database"}, "values": {"sites": {"K": {"Vzz_1e21_V_per_m2": 1.14, "asymmetry": 0.16, "isotope": "39K", "quadrupole_coupling_size_MHz": 1.66, "highest_NQR_line_MHz": 0.835}, "Na": {"Vzz_1e21_V_per_m2": 0.23, "asymmetry": 0.04, "Vzz_axis": "towards a neighbouring Se", "isotope": "23Na", "quadrupole_coupling_size_MHz": 0.571, "highest_NQR_line_MHz": 0.286}, "Se": {"Vzz_1e21_V_per_m2": 2.12, "asymmetry": 0.57}}}, "ground_state": {"method": "r²SCAN+rVV10", "program": "dft", "energy_above_hull_meV_per_atom": 0, "magnetic_order": "none"}, "notes_on_the_results": {"notes": ["Among the atoms of Na, Vzz lies along 2 different directions."]}, "run_times": {"this_property": ["r²SCAN+rVV10 single point with electric field gradients (12 atoms, 128 k-points): 25 s on 4 vCPUs (AMD EPYC)."]}}